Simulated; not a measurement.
{"formula": "ZrMn4Al", "space_group": "F-43m", "property": "orbital make-up of the electronic states", "method": {"name": "r²SCAN, with Löwdin's projections of the states", "program": "our DFT code", "known_error": "In our tests on 61 crystals, our DFT code and VASP agreed within 0.05 eV on a centre and 1 point on a share nine times in ten, but another choice of orbitals often changes a share by 10 to 60% of itself, and typically moves a centre by 0.1 eV, or by 0.3 for an early metal's d and 0.7 for a metal's p."}, "notes": ["Our DFT code projects the states on free atoms' orbitals, made orthogonal by Löwdin's method, and our own script averages over energy, so counts and shares are approximate.", "A shell's centre is the mean energy of the middle 80% of its filled states, over all its element's atoms, and its marks are the means around their 10% and 90% points. Its count includes its share of the bonds, so a formally empty shell has one too.", "Energies are from the Fermi level, and states are counted down to −12 eV, or −17 for Zr 4d and Al 3p. A shell may have gaps between its marks, so its centre is a mean and needn't be a level. Weight in a distant band can pull a mark far out, and the centre too.", "Densities of states are of both spins, and are converged to about 5%, except beside narrow peaks and in dips. Those at the Fermi level are averaged over about 0.1 eV, so beside a steep edge they take in its tail.", "The rest of the states lies in shells that aren't named, such as most elements' outer s, or in no orbital, as between the atoms. Most metals' empty p shells aren't projected on, so their neighbours' counts and shares take in part of that weight.", "The remaining notes are on the crystal's structure and ground state.", "r²SCAN can give a metal moments that are too large, or that the real one lacks, and can choose the wrong order."], "caution": "The crystal's structure or ground state is in some doubt; see the notes after the results.", "values": {"filled_shells": {"Zr 4d": {"electrons_per_atom": 3.3, "centre_eV": -2.11, "lower_mark_eV": -4.7, "upper_mark_eV": -0.5}, "Mn 3d": {"electrons_per_atom": 5.8, "centre_eV": -2.43, "lower_mark_eV": -4.1, "upper_mark_eV": -0.8}, "Al 3p": {"electrons_per_atom": 2.6, "centre_eV": -3.13, "lower_mark_eV": -5.3, "upper_mark_eV": -0.8}}, "states_at_the_fermi_level_per_eV_per_atom": 0.71, "mean_states_per_eV_per_atom_in_ranges_from_the_fermi_level": {"−1.5 to 0 eV": 0.97, "−0.3 to 0 eV": 0.6, "0 to 0.3 eV": 0.79, "0 to 1.5 eV": 0.86}, "shares_at_the_fermi_level_percent": {"Mn 3d": 64, "Zr 4d": 15, "Al 3p": 7, "the rest": 14}, "states_at_the_fermi_level_per_eV_per_atom_of_its_element": {"Zr 4d": 0.63, "Mn 3d": 0.67, "Al 3p": 0.31}}, "structure": {"cell": {"a": 7.09}, "sites": [["Zr", "4a", 0, 0, 0], ["Mn", "16e", 0.6235, 0.6235, 0.6235], ["Al", "4c", 0.25, 0.25, 0.25]], "relaxed_in": "r²SCAN", "starting_structure": "a calculated one from the Alexandria database"}, "ground_state": {"method": "r²SCAN", "program": "our DFT code", "energy_above_hull_meV_per_atom": 82, "magnetic_order": "antiferromagnetic"}, "notes_on_the_results": {"notes": ["Within 1.5 eV of the Fermi level the density of states, per eV and atom and averaged over about 0.1 eV, is highest (2.06) at the lower end of that range. Within 1.5 eV of the Fermi level it is lowest (0.49) at −0.25 eV.", "The remaining notes are on the crystal's structure and ground state.", "In its magnetic order, a distortion strains the crystal by up to 1.3% and shifts atoms by up to 0.04 Å, which is averaged out in the structure that is given."]}, "run_times": {"this_property": ["Our DFT code, r²SCAN single point with density of states (12 atoms, 245 k-points, 1,690-point k-mesh for the density of states, spin-polarised): 40 s on 16 vCPUs (AMD EPYC)."]}}